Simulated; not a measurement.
{"formula": "TiBr2", "space_group": "P-3m1", "property": "altermagnetism and spin splitting", "method": {"name": "r²SCAN+U+rVV10 (U = 1.4 eV on Ti)", "program": "dft", "known_error": "Its classing of a given order agreed with a second analysis for all 137 antiferromagnets in our tests, so it is as sure as the calculated order and structure."}, "notes": ["The remaining notes are on the crystal's structure and ground state.", "In our tests on five chlorides and bromides, the gap in r²SCAN with a U was up to 1.5 eV too narrow.", "r²SCAN+U+rVV10 can choose the wrong magnetic order, or give one to a crystal that really has none."], "caution": "The crystal's structure or ground state is in some doubt; see the notes after the results.", "values": {"is_altermagnet": false, "largest_spin_moment_within_a_sphere_μB": 1.61}, "structure": {"cell": {"a": 3.894, "c": 6.214}, "sites": [["Ti", "1a", 0, 0, 0], ["Br", "2d", "1/3", "2/3", 0.2443]], "relaxed_in": "r²SCAN+U+rVV10 (U = 1.4 eV on Ti)", "starting_structure": "a calculated one from the Materials Project"}, "ground_state": {"method": "r²SCAN+U+rVV10", "program": "dft", "energy_above_hull_meV_per_atom": 0, "magnetic_order": "antiferromagnetic"}, "notes_on_the_results": {"notes": ["In the calculated order, spins are opposed in 2/3 of the Ti–Ti pairs at 3.89 Å. The real crystal's pattern can be another.", "It isn't an altermagnet, since a translation takes one spin's atoms to the other's, which makes the two spins' bands the same at every k-point. None of the orders that were searched is one.", "The remaining notes are on the crystal's structure and ground state.", "In its magnetic order, a distortion strains the crystal by up to 0.4%, which is averaged out in the structure that is given."]}}